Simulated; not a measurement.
{"formula": "Ag4Zn3In", "space_group": "Immm", "property": "Bader charges", "method": {"name": "r²SCAN, with Bader's analysis of the density", "program": "our DFT code", "known_error": "In our tests on over 100 crystals, our DFT code's and VASP's mean charges of an element differed by 0.01 e in the median, and by about 0.3 e at most, in perchlorates, where our DFT code's match a calculation with all the electrons."}, "notes": ["Sites are numbered by element in the order of the structure's list, and are given only where an element's atoms differ by 0.05 e or more.", "A Bader charge is not an oxidation state: in a salt it's usually smaller, and in an alloy it also counts how the atoms share the space.", "Our own script averages the atoms' charges, and gives any maximum of the density on a bond between two like atoms of a non-metal or metalloid to those atoms.", "Electrons between the atoms, as in an electride, count as an atom's unless the density has a maximum there."], "values": {"mean_charges_e": {"Ag": -0.19, "Zn": 0.19, "In": 0.2}, "charges_of_unlike_sites_e": {"Zn1": 0.12, "Zn2": 0.23}, "mean_basin_volumes_Å3": {"Ag": 18.0, "Zn": 14.3, "In": 19.7}}, "structure": {"cell": {"a": 3.223, "b": 4.59, "c": 18.196}, "sites": [["Ag", "4i", 0, 0, 0.1184], ["Ag", "4i", 0, 0, 0.3568], ["Zn", "2b", 0, 0.5, 0.5], ["Zn", "4j", 0.5, 0, 0.2388], ["In", "2d", 0.5, 0, 0.5]], "relaxed_in": "r²SCAN", "starting_structure": "a calculated one from the Alexandria database"}, "ground_state": {"method": "r²SCAN", "program": "our DFT code", "energy_above_hull_meV_per_atom": 65, "magnetic_order": "none"}, "notes_on_the_results": {"notes": ["The remaining notes are on the crystal's structure and ground state.", "The crystal's relaxation began in space group C2/m with 8 atoms in the primitive cell, and ended within 0.03 Å of the higher symmetry of space group Immm."]}, "run_times": {"this_property": ["Our DFT code, r²SCAN single point with Bader charges (8 atoms, 640 k-points): 12 s on 16 vCPUs (AMD EPYC)."]}}